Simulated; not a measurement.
{"formula": "Cr2MnZn", "space_group": "P4mm", "property": "orbital make-up of the electronic states", "method": {"name": "r²SCAN, with Löwdin's projections of the states", "program": "our DFT code", "known_error": "In our tests on 61 crystals, our DFT code and VASP agreed within 0.05 eV on a centre and 1 point on a share nine times in ten, but another choice of orbitals often changes a share by 10 to 60% of itself, and typically moves a centre by 0.1 eV, or by 0.3 for an early metal's d and 0.7 for a metal's p."}, "notes": ["Our DFT code projects the states on free atoms' orbitals, made orthogonal by Löwdin's method, and our own script averages over energy, so counts and shares are approximate.", "A shell's centre is the mean energy of the middle 80% of its filled states, over all its element's atoms, and its marks are the means around their 10% and 90% points. Its count includes its share of the bonds, so a formally empty shell has one too.", "In our tests against measurement (in arXiv:1505.05245 and arXiv:2007.11150), r²SCAN put the d states of Zn and Cd 1.6 to 3.2 eV too high.", "Energies are from the Fermi level, and states are counted down to −12 eV, or −17 for Cr 3d and Zn 3d. A shell may have gaps between its marks, so its centre is a mean and needn't be a level. Weight in a distant band can pull a mark far out, and the centre too.", "Densities of states are of both spins, and are converged to about 5%, except beside narrow peaks and in dips. Those at the Fermi level are averaged over about 0.1 eV, so beside a steep edge they take in its tail.", "The rest of the states lies in shells that aren't named, such as most elements' outer s, or in no orbital, as between the atoms. Most metals' empty p shells aren't projected on, so their neighbours' counts and shares take in part of that weight.", "The remaining notes are on the crystal's structure and ground state.", "r²SCAN puts the magnetic metals Cr, Fe and Co too low in energy beside many of their compounds, so one that has been made can seem unstable, most of all where that element is among its competing phases.", "r²SCAN can give a metal moments that are too large, or that the real one lacks, and can choose the wrong order.", "r²SCAN's large moments on Cr made several metals' volumes over 5% too large in our tests."], "structure": {"cell": {"a": 3.133, "c": 5.735}, "sites": [["Cr", "1a", 0, 0, 0], ["Cr", "1b", 0.5, 0.5, 0.2479], ["Mn", "1a", 0, 0, 0.4961], ["Zn", "1b", 0.5, 0.5, 0.7468]], "relaxed_in": "r²SCAN", "starting_structure": "a calculated one from the Alexandria database"}, "values": {"filled_shells": {"Cr 3d": {"electrons_per_atom": 5.1, "centre_eV": -2.5, "lower_mark_eV": -4.1, "upper_mark_eV": -1.3}, "Mn 3d": {"electrons_per_atom": 5.6, "centre_eV": -3.58, "lower_mark_eV": -4.8, "upper_mark_eV": -1.9}, "Zn 3d": {"electrons_per_atom": 9.9, "centre_eV": -7.82, "lower_mark_eV": -8.0, "upper_mark_eV": -7.5}}, "states_at_the_fermi_level_per_eV_per_atom": 0.59, "mean_states_per_eV_per_atom_in_ranges_from_the_fermi_level": {"−1.5 to 0 eV": 0.38, "−0.3 to 0 eV": 0.34, "0 to 0.3 eV": 0.66, "0 to 1.5 eV": 1.06}, "shares_at_the_fermi_level_percent": {"Cr 3d": 61, "Mn 3d": 14, "the rest": 24}, "states_at_the_fermi_level_per_eV_per_atom_of_its_element": {"Cr 3d": 0.73, "Mn 3d": 0.33, "Zn 3d": 0.004}}, "ground_state": {"method": "r²SCAN", "program": "our DFT code", "energy_above_hull_meV_per_atom": 44, "magnetic_order": "antiferromagnetic"}, "notes_on_the_results": {"notes": ["Within 1.5 eV of the Fermi level the density of states, per eV and atom and averaged over about 0.1 eV, is highest (2.03) at +1.40 eV. Within 1.5 eV of the Fermi level it is lowest (0.11) at −0.45 eV."]}, "run_times": {"this_property": ["Our DFT code, r²SCAN single point with density of states (8 atoms, 363 k-points, 2,646-point k-mesh for the density of states, spin-polarised): 57 s on 16 vCPUs (Intel Xeon)."]}}